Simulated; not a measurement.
{"series": "Wet etching of Si(SiH₃)₂(OH)–SiH₃, with 1 further water molecule", "what_changes": "the etchant", "about": "These values are gathered from the members' own records, and the series may have further members that aren't given here. A pair of members is compared in the methods that have both. The methods disagree on it if two put it in opposite orders, each by more than any stated margin, and it's otherwise too close to tell if one is within that margin. Signs are counted likewise. A percentage is null where the mean size is within the margin. Agreement between methods doesn't show that they're right.", "quantities": [{"quantity": "the free-energy barrier at 25 °C, in kJ/mol, as the largest rise from the separate reactants, their complex or an intermediate", "methods_and_checks": ["Each cluster is a free molecule, whose name gives the bond that breaks after a dash, or as atoms 1 and 2 of its SMILES, and one step's rate isn't a film's etch rate. The functionals' values are def2-TZVPD single points by PySCF 2.15.1, in SMD water unless another continuum is named, on B3LYP-D4's structures, which a learned potential proposed, and with B3LYP-D4's vibrations. Any CCSD(T) is Psi4 1.11's DLPNO, with MP2's correction to the basis limit and ωB97M-V's solvation. The separate reactants are the cluster alone, and the etchant with its waters, each at 1 mol/L but for water, which is pure. Every method's barrier is along the path whose top is the lowest found by ωB97M-V, though it may start from a minimum beside that path, and every method's highest free energy is on that same path, which needn't be the lowest by the other methods. These calculations missed their check against measurements. ωB97M-V's barriers are 13 kJ/mol (17%) off on average for molecules in water, and order 49 of 53 clearly different pairs rightly, but its differences are about as far off as the measured ones are large. Against films' etch rates it's 27 kJ/mol (30%) off for Si, Ge and their compounds, and 44 (54%) too low for metals' oxides. It orders only 24 of 35 clear pairs of films rightly, and wrongly makes nitride faster than silica in dilute HF, and Ge slower than Si in H₂O₂.", {"for": ["OH⁻", "F⁻", "HF₂⁻", "HO₂⁻, as an oxidant"], "about": "The continuum alone hydrates a small ion too weakly, so with few waters the separate reactants lie too high, by tens of kJ/mol where there are none, and the levels above them are too low. The barrier can still be much higher, with so little water to carry a proton or hydrate the group that leaves."}, {"for": ["OH⁻"], "about": "Water's own path also runs in such a bath, so a barrier above water's doesn't mean that this etchant slows the step."}, {"for": ["H₂O₂, as an oxidant", "HO₂⁻, as an oxidant"], "about": "In our oxidations by peroxides, ωB97M-V is on average 14 kJ/mol (about 12% of the barrier) above CCSD(T) at 100 highest saddles whose O–O is over 1.7 Å, by up to 49, but on average level with it at 292 shorter ones. So a barrier with a long O–O is probably too high, and its choice between two mechanisms with unlike O–O lengths is unreliable."}, {"for": ["H₂O₂, as an oxidant", "HO₂⁻, as an oxidant"], "about": "The products' complex is the lowest oxidised form that was found, which may lie further steps beyond the last saddle."}], "members": [{"member": "water", "note": "Direct.", "ωB97M-V": 130.4, "PBE0-D3(BJ)": 129.6, "r²SCAN-D4": 126.5, "LC-ωPBE-D3(BJ)": 143.9, "CCSD(T)": 145.7, "ωB97M-V in C-PCM": 133.8}, {"member": "OH⁻", "note": "Associative.", "ωB97M-V": 55.9, "PBE0-D3(BJ)": 63.8, "r²SCAN-D4": 62.4, "LC-ωPBE-D3(BJ)": 59.6, "CCSD(T)": 64.5, "ωB97M-V in C-PCM": 55.9}, {"member": "F⁻", "note": "Associative. Its record lists a doubt.", "ωB97M-V": 30.4, "PBE0-D3(BJ)": 42.2, "r²SCAN-D4": 39.1, "LC-ωPBE-D3(BJ)": 52.1, "CCSD(T)": 39.6, "ωB97M-V in C-PCM": 25.1}, {"member": "HF₂⁻", "note": "Associative. Its record lists a doubt.", "ωB97M-V": 73.9, "PBE0-D3(BJ)": 83.1, "r²SCAN-D4": 77.0, "LC-ωPBE-D3(BJ)": 98.9, "CCSD(T)": 82.1, "ωB97M-V in C-PCM": 69.4}, {"member": "H₂O₂, as an oxidant", "note": "Oxidation in several steps.", "ωB97M-V": 123.0, "PBE0-D3(BJ)": 116.1, "LC-ωPBE-D3(BJ)": 142.6, "CCSD(T)": 127.3, "ωB97M-V in C-PCM": 126.2}, {"member": "HO₂⁻, as an oxidant", "note": "Oxidation in several steps. Its record lists a doubt.", "ωB97M-V": 23.8, "PBE0-D3(BJ)": 33.8, "r²SCAN-D4": 32.0, "LC-ωPBE-D3(BJ)": 29.6, "CCSD(T)": 31.0, "ωB97M-V in C-PCM": 21.5}]}, {"quantity": "the path's highest free energy above the separate reactants at 25 °C, in kJ/mol", "methods_and_checks": ["Each cluster is a free molecule, whose name gives the bond that breaks after a dash, or as atoms 1 and 2 of its SMILES, and one step's rate isn't a film's etch rate. The functionals' values are def2-TZVPD single points by PySCF 2.15.1, in SMD water unless another continuum is named, on B3LYP-D4's structures, which a learned potential proposed, and with B3LYP-D4's vibrations. Any CCSD(T) is Psi4 1.11's DLPNO, with MP2's correction to the basis limit and ωB97M-V's solvation. The separate reactants are the cluster alone, and the etchant with its waters, each at 1 mol/L but for water, which is pure. Every method's barrier is along the path whose top is the lowest found by ωB97M-V, though it may start from a minimum beside that path, and every method's highest free energy is on that same path, which needn't be the lowest by the other methods. These calculations missed their check against measurements. ωB97M-V's barriers are 13 kJ/mol (17%) off on average for molecules in water, and order 49 of 53 clearly different pairs rightly, but its differences are about as far off as the measured ones are large. Against films' etch rates it's 27 kJ/mol (30%) off for Si, Ge and their compounds, and 44 (54%) too low for metals' oxides. It orders only 24 of 35 clear pairs of films rightly, and wrongly makes nitride faster than silica in dilute HF, and Ge slower than Si in H₂O₂.", {"for": ["OH⁻", "F⁻", "HF₂⁻", "HO₂⁻, as an oxidant"], "about": "The continuum alone hydrates a small ion too weakly, so with few waters the separate reactants lie too high, by tens of kJ/mol where there are none, and the levels above them are too low. The barrier can still be much higher, with so little water to carry a proton or hydrate the group that leaves."}, {"for": ["OH⁻"], "about": "Water's own path also runs in such a bath, so a barrier above water's doesn't mean that this etchant slows the step."}, {"for": ["H₂O₂, as an oxidant", "HO₂⁻, as an oxidant"], "about": "In our oxidations by peroxides, ωB97M-V is on average 14 kJ/mol (about 12% of the barrier) above CCSD(T) at 100 highest saddles whose O–O is over 1.7 Å, by up to 49, but on average level with it at 292 shorter ones. So a barrier with a long O–O is probably too high, and its choice between two mechanisms with unlike O–O lengths is unreliable."}, {"for": ["H₂O₂, as an oxidant", "HO₂⁻, as an oxidant"], "about": "The products' complex is the lowest oxidised form that was found, which may lie further steps beyond the last saddle."}], "members": [{"member": "water", "ωB97M-V": 130.4, "PBE0-D3(BJ)": 129.6, "r²SCAN-D4": 126.5, "LC-ωPBE-D3(BJ)": 143.9, "CCSD(T)": 145.7, "ωB97M-V in C-PCM": 133.8}, {"member": "OH⁻", "ωB97M-V": 19.4, "PBE0-D3(BJ)": 24.0, "r²SCAN-D4": 18.0, "LC-ωPBE-D3(BJ)": 26.3, "CCSD(T)": 24.2, "ωB97M-V in C-PCM": 5.0}, {"member": "F⁻", "ωB97M-V": 19.1, "PBE0-D3(BJ)": 27.2, "r²SCAN-D4": 20.3, "LC-ωPBE-D3(BJ)": 43.4, "CCSD(T)": 27.8, "ωB97M-V in C-PCM": 15.2}, {"member": "HF₂⁻", "ωB97M-V": 73.9, "PBE0-D3(BJ)": 83.1, "r²SCAN-D4": 77.0, "LC-ωPBE-D3(BJ)": 98.9, "CCSD(T)": 82.1, "ωB97M-V in C-PCM": 69.4}, {"member": "H₂O₂, as an oxidant", "ωB97M-V": 123.0, "PBE0-D3(BJ)": 116.1, "LC-ωPBE-D3(BJ)": 142.6, "CCSD(T)": 127.3, "ωB97M-V in C-PCM": 126.2}, {"member": "HO₂⁻, as an oxidant", "ωB97M-V": 12.6, "PBE0-D3(BJ)": 17.5, "r²SCAN-D4": 10.0, "LC-ωPBE-D3(BJ)": 21.8, "CCSD(T)": 16.8, "ωB97M-V in C-PCM": -3.7}]}, {"quantity": "the free energy of the whole reaction with the neutral reagent, between separate molecules with no explicit water at 25 °C, in kJ/mol", "methods_and_checks": ["Each cluster is a free molecule, whose name gives the bond that breaks after a dash, or as atoms 1 and 2 of its SMILES, and one step's rate isn't a film's etch rate. The functionals' values are def2-TZVPD single points by PySCF 2.15.1, in SMD water unless another continuum is named, on B3LYP-D4's structures, which a learned potential proposed, and with B3LYP-D4's vibrations. Any CCSD(T) is Psi4 1.11's DLPNO, with MP2's correction to the basis limit and ωB97M-V's solvation. The separate reactants are the cluster alone, and the etchant with its waters, each at 1 mol/L but for water, which is pure.", "Against eight measured equilibria, ωB97M-V's net reactions are 28 kJ/mol (109%) too favourable for the four in which HF replaces a borate's OH, and 6 (47%) off on average for the rest.", {"for": ["HF"], "about": "Against the NBS tables (Wagman et al., J. Phys. Chem. Ref. Data 11, Suppl. 2, 1982), ωB97M-V in SMD hydrates a lone HF 14 kJ/mol (43%) too weakly, and a water 4 kJ/mol (16%) too strongly, which by itself makes the side with HF too high."}], "members": [{"member": "water", "ωB97M-V": -99.7, "PBE0-D3(BJ)": -76.8, "r²SCAN-D4": -91.1, "LC-ωPBE-D3(BJ)": -84.8, "CCSD(T)": -93.1, "ωB97M-V in C-PCM": -104.0}, {"member": "HF", "ωB97M-V": -133.3, "PBE0-D3(BJ)": -108.3, "r²SCAN-D4": -126.1, "LC-ωPBE-D3(BJ)": -116.9, "CCSD(T)": -126.3, "ωB97M-V in C-PCM": -134.7}, {"member": "H₂O₂, as an oxidant", "ωB97M-V": -517.2, "PBE0-D3(BJ)": -489.3, "r²SCAN-D4": -503.6, "LC-ωPBE-D3(BJ)": -505.8, "CCSD(T)": -525.8, "ωB97M-V in C-PCM": -519.5}], "agreement": {"margin": 4.0, "all methods": {"on_each_member's_sign": {"agree": 3, "disagree": 0}, "on_each_pair's_order": {"agree": 3, "disagree": 0}}, "PBE0-D3(BJ) against ωB97M-V": {"on_each_member's_sign": {"agree": 3, "disagree": 0}, "on_each_pair's_order": {"agree": 3, "disagree": 0}, "mean_difference": 25.3, "mean_absolute_difference_as_percent_of_the_mean_size": 10.1, "mean_absolute_difference_in_changes_between_members_as_percent_of_their_mean_size": 1.2}, "r²SCAN-D4 against ωB97M-V": {"on_each_member's_sign": {"agree": 3, "disagree": 0}, "on_each_pair's_order": {"agree": 3, "disagree": 0}, "mean_difference": 9.8, "mean_absolute_difference_as_percent_of_the_mean_size": 3.9, "mean_absolute_difference_in_changes_between_members_as_percent_of_their_mean_size": 1.5}, "LC-ωPBE-D3(BJ) against ωB97M-V": {"on_each_member's_sign": {"agree": 3, "disagree": 0}, "on_each_pair's_order": {"agree": 3, "disagree": 0}, "mean_difference": 14.2, "mean_absolute_difference_as_percent_of_the_mean_size": 5.7, "mean_absolute_difference_in_changes_between_members_as_percent_of_their_mean_size": 1.2}, "CCSD(T) against ωB97M-V": {"on_each_member's_sign": {"agree": 3, "disagree": 0}, "on_each_pair's_order": {"agree": 3, "disagree": 0}, "mean_difference": 1.67, "mean_absolute_difference_as_percent_of_the_mean_size": 3.0, "mean_absolute_difference_in_changes_between_members_as_percent_of_their_mean_size": 3.7}, "ωB97M-V in C-PCM against ωB97M-V": {"on_each_member's_sign": {"agree": 3, "disagree": 0}, "on_each_pair's_order": {"agree": 3, "disagree": 0}, "mean_difference": -2.67, "mean_absolute_difference_as_percent_of_the_mean_size": 1.1, "mean_absolute_difference_in_changes_between_members_as_percent_of_their_mean_size": 0.7}}}]}